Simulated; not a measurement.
{"formula": "SrCuO2", "space_group": "P4/mmm", "property": "core-level shift in X-ray photoemission", "of": {"line": "Cu 2p", "reference": "copper, in space group 225"}, "method": {"name": "r²SCAN without spin–orbit coupling, with a core electron lifted to the Fermi level on one atom in a supercell of 64 atoms, and the valence electrons relaxed (ΔSCF). Our own script subtracts the reference crystal's result", "program": "VASP 6.6.1", "known_error": "Our only tests on magnets were ten lines of Fe, Co, Ni, NiO, Co₃Sn₂S₂, CuBi₂O₄ and VN (to which r²SCAN gives moments), of which divalent Cu's lay 1.5 eV below the measured one, and the others from 0.7 below to 0.4 above, while in ionic oxides without moments most lines were about 1 eV too high."}, "notes": ["A positive shift is a higher binding energy than the reference's. The initial-state part is from the level's depth in the ground state, and the screening part is positive where the hole is screened less well than in the reference. Satellites, vibrations and surfaces are left out.", "The level's depth is from the crystal's own cell, and the screening part from two runs of the supercell with the same settings, with the hole and without. There the hole's atom is a species of its own, and the others may have softer PAW files.", "The reference was calculated at its measured structure.", "The remaining notes are on the crystal's structure and ground state.", "Without a U, r²SCAN can turn an insulating oxide or halide with moments into a metal.", "r²SCAN can give a metal moments that are too large, or that the real one lacks, and can choose the wrong order."], "caution": "Some of these results are doubtful; see the notes after them.", "values": {"binding_energy_from_the_fermi_level_eV": 931.71, "binding_energy_shift_eV": -0.99, "initial_state_part_eV": 0.2, "screening_part_eV": -1.19, "counted_from": "the Fermi level", "reference_counted_from": "the Fermi level"}, "structure": {"cell": {"a": 3.909, "c": 3.445}, "sites": [["Sr", "1a", 0, 0, 0], ["Cu", "1d", 0.5, 0.5, 0.5], ["O", "2e", 0, 0.5, 0.5]], "relaxed_in": "r²SCAN", "starting_structure": "a calculated one from the Open Quantum Materials Database"}, "ground_state": {"method": "r²SCAN", "program": "our DFT code", "energy_above_hull_meV_per_atom": 9, "magnetic_order": "antiferromagnetic"}, "notes_on_the_results": {"notes": ["The spins were started in the crystal's antiferromagnetic order. The reference, copper, is calculated with no moments allowed, so any shift includes what the moments themselves do. The calculated moment on Cu, if it is real, would split the line into a multiplet. That is left out, since the level is averaged over both spins, so a spectrum's tallest peak may lie elsewhere. The hole changes its atom's valence moment from 0.4 to 0.0 μB. A real line then has satellites, and this is the energy of its best screened part.", "A magnetic oxide or halide that has no gap here may be a false metal, whose orbitals can rearrange throughout the supercell once the hole lowers the symmetry, and so make the hole too cheap. A cell of 32 atoms gives the same cost within 0.1 eV, which shows no sign of such a rearrangement. It doesn't tell whether the real crystal has a gap.", "The remaining notes are on the crystal's structure and ground state.", "The crystal lies 9 meV per atom above another structure of this formula, one from the Materials Project in space group Cmcm."]}, "run_times": {"this_property": ["VASP, r²SCAN ground state with its core levels, 2 runs: 18 s (1 atom, 26×26×26 k-mesh) and 4.3 min (16 atoms, 512 k-points, spin-polarised) on 16 vCPUs.", "VASP, r²SCAN ΔSCF core-level binding energy from a ground state and a core-hole run, 3 runs: from 3.9 min (27 atoms, 4×4×4 k-mesh) to 34 min (64 atoms, 36 k-points, spin-polarised) on 16 vCPUs, summing to 48 min.", "Together these used 14 vCPU-hours.", "Its runs, timed or not, include those on its reference."]}}